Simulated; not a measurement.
{"formula": "La2PtAgZn", "space_group": "P2_1/m", "property": "optical response and colour of a metal", "method": {"name": "r²SCAN", "program": "dft", "known_error": "In our tests on 21 metals, its reflectance near 633 nm missed the measured one by 4 percentage points in the median, but by 19 to 28 in copper, TiN and AuAl₂, and in an earlier test by 38 in VN."}, "notes": ["The spectrum is that of independent particles, without local fields or spin–orbit coupling. The free electrons' damping isn't calculated, but taken as 0.1 eV. The transitions between bands are smeared by 0.1 eV, and their lifetimes, which would smooth peaks and dips, are left out.", "A reflectance is a flat surface's at normal incidence, and the colour is that of its mirror reflection in daylight. They and ε are means over polarisations. The film is free-standing and has that mean ε, and the sunlight is AM1.5G. The sphere is far smaller than the wavelength, and a value for a range is a mean over photon energy.", "r²SCAN puts the filled d bands of Ag too high, so any transitions from them begin too low, in a true metal by some tenths of an eV. r²SCAN misplaces the f levels of La, so the transitions from or to them are unreliable.", "The lowest plasmon is taken as the first energy at which ε₁ rises through zero with an ε₂ under 2, or under 5 if that zero is sharp. The strongest peak of energy loss can lie far higher. Over 8 eV ε₁ often grazes zero, so the plasmon can be many eV wide, and another zero could have counted. Its energy hasn't been tested against measurement."], "values": {"unscreened_plasma_energy_of_free_electrons_eV": 2.71, "least_unscreened_plasma_energy_over_polarisations_eV": 2.13, "polarisation_of_plasmon_and_onset": "in the direction in which the crystal conducts best", "lowest_plasmon_eV": 11.71, "interband_onset_eV": null, "reflectance_percent": {"450 nm": 41, "550 nm": 54, "633 nm": 58, "650 nm": 59}, "permittivity_at_633_nm": {"ε1": -5.9, "ε2": 15}, "interband_ε2": {"0.5 eV": 88, "0.75 eV": 57, "1 eV": 42, "1.25 eV": 29, "1.5 eV": 21, "2 eV": 14, "3 eV": 9.8, "5 eV": 7.0}, "plasmonic_quality_−ε1/ε2_at_633_nm": 0.4, "colour_CIELAB": {"L*": 78, "a*": 0, "b*": 12, "C*": 12}, "sunlight_absorbed_by_an_opaque_piece_percent": 40, "daylight_through_a_10_nm_film_percent": 35, "width_of_hyperbolic_range_eV": 0.0, "absorption_of_a_small_sphere_in_water_um2_per_um3": {"400 to 700 nm": 24, "700 to 1350 nm": 5.4}, "mean_interband_ε2_from_800_to_2500_nm": 44}, "structure": {"cell": {"a": 7.594, "b": 4.6, "c": 7.643, "beta": 111.01}, "sites": [["La", "2e", 0.0436, 0.25, 0.2099], ["La", "2e", 0.6472, 0.25, 0.3672], ["Pt", "2e", 0.092, 0.25, 0.6175], ["Ag", "2e", 0.6531, 0.25, 0.8449], ["Zn", "2e", 0.3322, 0.25, 0.9533]], "relaxed_in": "r²SCAN", "starting_structure": "a calculated one from the Alexandria database"}, "ground_state": {"method": "r²SCAN", "program": "dft", "energy_above_hull_meV_per_atom": 60, "magnetic_order": "none"}, "notes_on_the_results": {"notes": ["The free electrons' plasma energy is 2.71 eV (3.2 along b, 2.6 at 30° from a and 2.1 at 51° from c). The plasmon is given for light polarised in the direction in which the crystal conducts best. That polarisation's ε₁ first rises through zero at 2.75 eV, but with an ε₂ of 7.9 that is too damped to count as a plasmon. The lowest zero that is sharp, or has little loss, is the plasmon at 11.71 eV.", "For light polarised in the direction in which the crystal conducts best, the ε₂ of the transitions between bands is already over 1 at 0.3 eV, the lowest energy that is looked at, so no onset is given. A clear window, in which it stays under 1 just above the plasmon, is looked for only where the plasmon lies under 5 eV.", "The absorption of a small sphere of it in water has no strong, clear peak between 0.5 and 5 eV, but rises to 65 μm² per μm³ by 5 eV. The sphere's plasmon needs ε₁ near −3.5 and a small ε₂.", "From 2.67 eV to 4.31 eV, ε₁ is negative for one polarisation and positive for another, and that is the widest of several such stretches. But to count as hyperbolic it has to be larger in size than ε₂ in both, and no such range is 0.05 eV wide. Within that stretch it comes nearest at 3.44 eV, where ε is −2.2 + 10i at 37° from a and 0.85 + 8.1i at 16° from c."]}, "run_times": {"this_property": ["r²SCAN single point with independent-particle optics (10 atoms, 250 k-points, 200 bands, k·p interpolation between the k-points): 65 s on 16 vCPUs (AMD EPYC)."]}}